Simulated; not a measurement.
{"formula": "Cs3BaNi2F9", "space_group": "P-3m1", "property": "relaxed structure and formation energy", "method": {"name": "r²SCAN+U (U = 2.4 eV on Ni)", "program": "dft", "known_error": "On oxides and halides with a U in our tests, it missed measured formation enthalpies by 0.03 eV per atom and volumes by 1% on average. Its competing phases and elements may have used any of our builds. Put on one zero, their energies agreed within 0.13 meV per atom in nine of ten, but about one magnetic run in fifty ended in another state."}, "notes": ["A learned potential took the relaxation's first steps, and DFT finished it. No distortion of lower symmetry was looked for, except any that an order of spins or orbitals brings, so the crystal may be unstable against one.", "The hull is built from a list of measured and predicted phases of these elements, in the same method. Most of those were relaxed by a learned potential and then loosely by DFT, which in a few left the potential's cell as it was.", "The energies of the metals with a U, and of O₂, F₂ and Cl₂, each have a shift that is fitted to measured formation enthalpies.", "In our tests on fluorides of Cr and Co, the method favoured the metal's higher valence by about 0.2 eV per metal atom, which bears on the energy above the hull.", "A label such as Cs1 counts that element's sites, in the structure's order.", "The formation energy is relative to bcc Cs, bcc Ba, Ni's fitted energy and F₂'s fitted energy.", "Our list of phases has no other structure of this formula, so none was compared.", "In our tests on five chlorides and bromides, the gap in r²SCAN with a U was up to 1.5 eV too narrow. We have tested no fluoride, whose gap may be several eV too narrow.", "r²SCAN+U can choose the wrong magnetic order, or give one to a crystal that really has none."], "values": {"formation_energy_eV_per_atom": -2.941, "energy_above_hull_meV_per_atom": 48, "band_gap_eV": 5.28, "gap_is_direct": false, "least_direct_gap_eV": 5.35, "density_g_per_cm3": 5.22, "volume_Å3_per_atom": 17.49, "magnetic_order": "antiferromagnetic", "kind_of_order_is_decided_in_this_method": true, "net_moment_μB_per_formula_unit": 0.0, "dimensions_of_bonding": 3, "is_polar": false, "nearest_neighbours_Å": {"Ni–F": 2.0, "Ba–F": 2.54, "Cs–F": 3.04}, "neighbours": {"Cs1": "12 F (6 at 3.07 and 6 at 3.11 Å) [CsF₁₂ cuboctahedron]", "Cs2": "12 F (3 at 3.04, 6 at 3.12 and 3 at 3.43 Å) [CsF₁₂ cuboctahedron]", "Ba": "6 F at 2.54 Å [BaF₆ octahedron, angles 86 to 94°]", "Ni": "6 F (3 at 2.00 and 3 at 2.13 Å) [NiF₆ octahedron]", "F1": "2 Ni at 2.13 Å (180° apart) and 4 Cs (2 at 3.04 and 2 at 3.11 Å)", "F2": "1 Ni at 2.00 Å, 1 Ba at 2.54 Å and 4 Cs (1 at 3.07, 2 at 3.12 and 1 at 3.43 Å)"}, "shortest_distances_of_other_pairs_Å": {"Cs–Ni": 3.59, "Cs–Ba": 3.88}, "lowest_mixture_of_other_formulas": [{"formula": "Cs4Ni3F10", "space_group": "Cmce", "share_of_atoms": 0.453, "formation_energy_eV_per_atom": -2.671, "structure_is_from": "the Materials Project"}, {"formula": "Cs7Ni4F15", "space_group": "P2_1/c", "share_of_atoms": 0.347, "formation_energy_eV_per_atom": -2.707, "structure_is_from": "the Materials Project"}, {"formula": "BaF2", "space_group": "Fm-3m", "share_of_atoms": 0.2, "formation_energy_eV_per_atom": -4.197, "structure_is_from": "the Materials Project"}], "energy_above_that_mixture_meV_per_atom": 48}, "structure": {"cell": {"a": 6.223, "c": 7.822}, "sites": [["Cs", "1a", 0, 0, 0], ["Cs", "2d", "1/3", "2/3", 0.3129], ["Ba", "1b", 0, 0, 0.5], ["Ni", "2d", "1/3", "2/3", 0.8535], ["F", "3e", 0.5, 0, 0], ["F", "6i", 0.1847, 0.8153, 0.701]], "relaxed_in": "r²SCAN+U (U = 2.4 eV on Ni)", "before_relaxation": {"source": "a calculated one from the Alexandria database", "space_group": "P-3m1", "cell": {"a": 6.308, "c": 7.942}, "sites": [["Cs", "1a", 0, 0, 0], ["Cs", "2d", "1/3", "2/3", 0.3084], ["Ba", "1b", 0, 0, 0.5], ["Ni", "2d", "1/3", "2/3", 0.8513], ["F", "3e", 0.5, 0, 0], ["F", "6i", 0.1841, 0.8159, 0.7009]]}}, "notes_on_the_results": {"notes": ["Through its 6 F, Ba shares corners with 6 Ni. Through its 6 F, Ni shares corners with 3 Ba and 3 Ni (Ni–F–Ni 180°). That count leaves out Cs.", "Occupations of the d shells' natural orbitals, out of 1 for each spin, with U = 2.4 eV on Ni: Ni, majority 1.00 × 5 and minority 1.00 × 3, 0.10 × 2.", "The band gap is indirect, from A to K. The least direct gap lies at a point near k = (0.39, 0.22, 0). Here k is in the reciprocal axes of the conventional cell."]}, "run_times": {"relaxation_and_ground_state": ["The learned potential PET-OMat, first guess at the structure, which DFT may not use (15 atoms): 12 s on 4 vCPUs (AMD EPYC).", "r²SCAN+U single point, 7 runs (15 atoms): from 6 s (36 k-points, light settings) to 58 s (144 k-points, spin-polarised) on 4 vCPUs (Intel Xeon), summing to 2.5 min.", "r²SCAN+U single point, 6 runs (30 atoms, spin-polarised, light settings): from 4 s (18 k-points) to 21 s (32 k-points) on 16 vCPUs, summing to 54 s.", "r²SCAN+U relaxation (15 atoms, 36 k-points, spin-polarised, 6 steps): 5 s on 16 vCPUs (AMD EPYC).", "r²SCAN+U single point with band energies, 2 runs (15 atoms, 144 k-points, spin-polarised): 9 s (bands at 22 k-points) and 30 s (bands at 39 k-points) on 16 vCPUs.", "Together these used 37 vCPU-minutes."]}}